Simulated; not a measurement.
{"formula": "FePd8", "space_group": "I4/mmm", "property": "phonon-limited electrical resistivity", "method": {"name": "Harmonic phonons and their coupling to each spin's electrons by linear response in PBEsol, without spin–orbit coupling, and then the Boltzmann equation with the spins held in the ground state's order, whose result our own script scales to the converged plasma energies", "program": "dft", "known_error": "It leaves out magnons and disorder of the spins, and in our tests it gave 0.24 to 0.79 times the measured resistivities of seven magnets that are ordered at 300 K, and Fe's current a polarisation of 21%, against 77% measured in a film (arXiv:2412.20531)."}, "notes": ["Its metals are perfectly ordered here, and a real alloy of them may not be. The resistivity is the ordered model's. Scattering by disorder is left out, and can far outweigh the phonons', so the disordered alloy's may be many times higher.", "The mesh of phonons stands for a supercell 11 Å wide.", "The resistivity that is given without an axis is the inverse of the conductivity's mean over directions, any mean free path is a mean too, and each plasma energy a root mean square.", "The current is shared between the spins by Ziman's formula, as if only phonons scattered, and no collision flipped a spin.", "Magnons and disorder of the spins are left out. They add to the resistivity and mix the two spins' currents, the more so the nearer the ordering temperature is, which isn't calculated here.", "A magnet's phonons are interpolated plainly, with no correction from the mesh for the Fermi surface, which can put λ a fifth or more off.", "These numbers are for spins that are held in order, which can itself make directions differ. If the real crystal orders only below 300 K, or not at all, then at 300 K its current isn't polarised, and any disordered moments may scatter more than the phonons do.", "It's in PBEsol since we don't run r²SCAN's linear response on magnets.", "The remaining notes are on the crystal's structure and ground state.", "r²SCAN can give a metal moments that are too large, or that the real one lacks, and can choose the wrong order."], "caution": "Some of these results are doubtful; see the notes after them.", "values": {"resistivity_300K_microohm_cm": 6.0, "resistivity_by_axis_300K_microohm_cm": {"a": 6.3, "c": 5.7}, "current_weighted_mean_free_path_300K_nm": 26, "currents_spin_polarisation_towards_the_majority_percent": 64, "carriers_by_spin": {"majority": {"plasma_energy_eV": 4.6, "states_at_fermi_level_per_eV_per_atom": 0.4, "electron_phonon_coupling_lambda": 0.14, "transport_electron_phonon_coupling": 0.15}, "minority": {"plasma_energy_eV": 3.5, "states_at_fermi_level_per_eV_per_atom": 0.75, "electron_phonon_coupling_lambda": 0.35, "transport_electron_phonon_coupling": 0.39}}}, "structure": {"cell": {"a": 8.248, "c": 3.885}, "sites": [["Fe", "2a", 0, 0, 0], ["Pd", "8h", 0.337, 0.337, 0], ["Pd", "8i", 0.3293, 0, 0]], "relaxed_in": "r²SCAN", "starting_structure": "a calculated one from the Open Quantum Materials Database"}, "ground_state": {"method": "r²SCAN", "program": "dft", "energy_above_hull_meV_per_atom": 0, "magnetic_order": "ferromagnetic"}, "notes_on_the_results": {"notes": ["The values aren't for the structure given, but for the one to which it relaxes again in PBEsol, where its volume is 2.7% smaller. The moments within its atoms' spheres are 16% below the ground state's, and its net moment is 5.38 μB per formula unit, against the ground state's 6.30.", "Any mean free path isn't scaled to the converged plasma energies, and its convergence wasn't checked. With an eighth of the points on the mesh for the Fermi surface, the resistivity differs by up to 2%. For a spin that carries much of the current, the density of states on the mesh for the Fermi surface is 4% below the converged one, so λ is probably about as much too low. The phonons' own mesh wasn't refined. The phonons were calculated directly at none of the wavevectors that would double the primitive cell, so an instability there could be missed."]}, "run_times": {"this_property": ["PBEsol single point, 2 runs (9 atoms, spin-polarised): 8 s (81 k-points) and 23 s (648 k-points) on 4 vCPUs (Intel Xeon).", "PBEsol relaxation (9 atoms, 320 k-points, spin-polarised, 5 steps): 36 s on 4 vCPUs (Intel Xeon Platinum 8375C).", "PBEsol DFPT electron–phonon coupling with its ground state and Boltzmann resistivity (9 atoms, 9×9×9 k-mesh, 3×3×3 q-mesh, 22×22×22 fine k- and q-mesh, spin-polarised): 75 min on 60 vCPUs (AMD EPYC).", "Together these used 75 vCPU-hours."]}}